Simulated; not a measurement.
{"formula": "Y2RuGeSi", "space_group": "C2/m", "property": "electric field gradients and quadrupole couplings", "method": {"name": "r²SCAN", "program": "dft", "known_error": "In our tests on 74 crystals, none a known magnet or with a U, 83 quadrupole couplings lay typically 10% from the measured ones, but small ones can be far off, and in four salts with nearly degenerate d orbitals Fe's Mössbauer splittings were mostly 1.6 to 3 times too large."}, "notes": ["The gradients are for atoms at rest. Vzz is the tensor's principal value of largest size. A coupling is the size of eQVzz/h, for the isotope's tabulated quadrupole moment Q (Stone, IAEA, INDC(NDS)-0833, 2021). A site's number counts its element's sites in the structure's order.", "The gradients are those of the magnetic state, whose order, uneven filling of the orbitals or slight distortion can give a site a gradient or an asymmetry that the structure's symmetry forbids. Where it makes a site's atoms differ, the largest is given. An NQR line leaves out the hyperfine field of that order, which would split it."], "caution": "Some of these results are doubtful; see the notes after them.", "values": {"sites": {"Y1": {"Vzz_1e21_V_per_m2": -3.93, "asymmetry": 0.17}, "Y2": {"Vzz_1e21_V_per_m2": -4.04, "asymmetry": 0.44}, "Ru": {"Vzz_1e21_V_per_m2": -5.77, "asymmetry": 0.92, "isotope": "101Ru", "quadrupole_coupling_size_MHz": 64.2, "highest_NQR_line_MHz": 17.2}, "Ge": {"Vzz_1e21_V_per_m2": 8.15, "asymmetry": 0.95, "Vzz_axis": "at 61° to its shortest bond (to Ru)", "isotope": "73Ge", "quadrupole_coupling_size_MHz": 38.6, "highest_NQR_line_MHz": 5.94}, "Si": {"Vzz_1e21_V_per_m2": 2.52, "asymmetry": 0.19}}}, "structure": {"cell": {"a": 10.747, "b": 4.276, "c": 10.082, "beta": 118.85}, "sites": [["Y", "4i", 0.0013, 0, 0.1767], ["Y", "4i", 0.1845, 0, 0.6063], ["Ru", "4i", 0.2746, 0, 0.1308], ["Ge", "4i", 0.3526, 0, 0.9345], ["Si", "4i", 0.4984, 0, 0.6237]], "relaxed_in": "r²SCAN", "starting_structure": "a calculated one from the Open Quantum Materials Database"}, "ground_state": {"method": "r²SCAN", "program": "dft", "energy_above_hull_meV_per_atom": 119, "magnetic_order": "ferromagnetic", "kind_of_order_is_decided_in_this_method": false}, "notes_on_the_results": {"notes": ["By Löwdin's projections, Ge's p orbital along the axis of Vzz holds 0.91 electrons, and the two across it 1.03 each on average. These counts move charge from anions to cations, so they compare only between sites with like neighbours, and to about 0.03 electron. In our tests an imbalance of under 0.2 electron followed the gradient poorly.", "At Y1, Y2, Ru and Si, a coarser mesh of k-points may change the gradient by up to a quarter, or by 0.04 × 10²¹ V/m² where it is small.", "Where the asymmetry is near 1, Vzz's sign and axis say little.", "The remaining notes are on the crystal's structure and ground state.", "The magnetic order is undecided, since the lowest states are too close to rank with confidence. DFT often gives a metal weak moments that the real one lacks, so this one's may not be real."]}, "run_times": {"this_property": ["r²SCAN single point with electric field gradients, 2 runs (10 atoms, spin-polarised): 2.3 min (900 k-points) and 4.1 min (2,160 k-points) on 16 vCPUs (Intel Xeon).", "r²SCAN single point (10 atoms, 480 k-points, spin-polarised): 62 s on 16 vCPUs (Intel Xeon).", "Together these used 2.0 vCPU-hours."]}}